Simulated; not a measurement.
{"formula": "BaSrGdSbO6", "space_group": "P-1", "property": "band gap", "method": {"name": "HSE06, without phonons or spin–orbit coupling, but for the values that name the coupling", "program": "dft", "known_error": "In our tests on crystals other than halides to which it gave 4 to 6 eV, HSE06 missed 14 measured band gaps by 0.4 eV on average, nearly always too narrow, and 28 edges of absorption by as much, either way."}, "notes": ["The least direct gap is taken within one spin.", "That is with the moments along c, and is only an estimate, since a magnet's band edges may be other states in the two methods.", "Coordinates of k are in the reciprocal axes of the conventional cell.", "The remaining notes are on the crystal's structure and ground state.", "r²SCAN can choose the wrong magnetic order, or give one to a crystal that really has none."], "caution": "The crystal's structure or ground state is in some doubt; see the notes after the results.", "values": {"band_gap_eV": 5.63, "gap_type": "between opposite spins", "valence_top_at": "zone-boundary point k = (0, 0.5, 0.5)", "conduction_bottom_at": "Γ", "least_direct_gap_eV": 5.68, "least_direct_gap_at": "Γ", "band_gap_with_spin_orbit_eV": 5.61}, "structure": {"cell": {"a": 5.947, "b": 5.952, "c": 8.394, "alpha": 89.78, "beta": 89.76, "gamma": 89.76}, "sites": [["Ba", "2i", 0.0111, 0.5044, 0.7505], ["Sr", "2i", 0.481, 0.0017, 0.2512], ["Gd", "1a", 0, 0, 0], ["Gd", "1h", 0.5, 0.5, 0.5], ["Sb", "1b", 0, 0, 0.5], ["Sb", "1e", 0.5, 0.5, 0], ["O", "2i", 0.0366, 0.9523, 0.2665], ["O", "2i", 0.212, 0.2566, 0.4836], ["O", "2i", 0.2469, 0.2846, 0.0209], ["O", "2i", 0.2629, 0.7966, 0.54], ["O", "2i", 0.2895, 0.7559, 0.9581], ["O", "2i", 0.4844, 0.5657, 0.2332]], "relaxed_in": "r²SCAN", "starting_structure": "a calculated one from the Alexandria database"}, "ground_state": {"method": "r²SCAN", "program": "dft", "energy_above_hull_meV_per_atom": 14, "band_gap_eV": 4.57, "band_gap_with_spin_orbit_eV": 4.54, "magnetic_order": "ferrimagnetic", "kind_of_order_is_decided_in_this_method": false}, "notes_on_the_results": {"notes": ["The valence top is in the spin of the positive moments, and the conduction bottom in the other.", "The gap with spin–orbit coupling is HSE06's, less the 0.02 eV that the coupling takes from the gap in r²SCAN on this structure.", "The remaining notes are on the crystal's structure and ground state.", "The magnetic order is undecided, since the lowest states are too close to rank with confidence. Its opposed Gd moments are equal, as in an antiferromagnet, and it counts as ferrimagnetic only because no symmetry relates their sites.", "The gap depends on the order: in r²SCAN and on the same k-points, another state, with a net moment of 7.0 μB per formula unit, has a gap that is 0.13 eV narrower."]}, "run_times": {"this_property": ["HSE06 single point with band energies (20 atoms, 24 k-points, bands at 5 k-points, spin-polarised): 68 s on 16 vCPUs (Intel Xeon)."]}}